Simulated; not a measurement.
{"series": "Interstitial H, in a stack of amorphous HfO₂ and amorphous SiO₂ between TiN(001) electrodes with 1.7 more O per nm², by its depth", "what_changes": "its depth", "about": "These values are gathered from the members' own records, and the series may have further members that aren't given here. A pair of members is compared in the methods that have both. The methods disagree on it if two put it in opposite orders, each by more than any stated margin, and it's otherwise too close to tell if one is within that margin. Signs are counted likewise. A percentage is null where the mean size is within the margin. Agreement between methods doesn't show that they're right.", "quantities": [{"quantity": "the formation energy at the electrode's Fermi level, with atoms from their elements, in eV"}, {"quantity": "the shift of the electron barrier at the nearer interface, in eV", "methods_and_checks": ["Plane-wave PAW DFT, with waves that fade out about a cutoff of 510 eV and end at 561, a shifted 2×2×1 k-mesh and 0.2 eV of Gaussian smearing, extrapolated to none. The meta-GGA r²SCAN relaxed all the atoms, and so did the screened hybrid HSE06 for a defect that was put over 3.5 Å into the oxide. The other values, with the meta-GGA LAK's and the GGA PBEsol's, are single points on r²SCAN's structures. Each functional's last run had a search for lower electronic states, and a free spin unless a note says otherwise. A hybrid gives the oxide the widest gap of these, and is the least suited to the metal. Against 10 measured barriers for electrons, in stacks with stoichiometric interfaces, HSE06 was 1.34 eV off on average (42% of their size), mostly too low. That failed our check, as it did no better between like cases than predicting no change. Against 8 measured barriers for electrons, in stacks with oxidised interfaces, HSE06 was 0.80 eV off on average (25% of their size), mostly too low. That failed our check, as it did no better between like cases than predicting no change. A defect's shift of the barrier had the measured sign in 9 of 9 cases in HSE06, as a median over sites, though 7 of those medians were under 0.1 eV. No formation energy or size of a shift was checked. The members also differ in their sites' own bonding. The cell is neutral, so any charge on the defect comes from the electrodes, whose Fermi level sets it. Every value is for this cell's 8.6 × 10¹³ defects per cm², with no correction to a lone defect. Inside the oxide that density favours smaller charges, lowers a positive defect's levels and raises a negative one's. No value has vibrations or temperature. The clean stack has fields of its own, which a charged defect feels: its bands fall towards the boundary between the oxides from both sides, by about 1.2 eV through the SiO₂. "], "members": [{"member": "3.2 Å inside the electrode from interface 1", "HSE06": -0.02, "LAK": -0.02, "r²SCAN": -0.02, "PBEsol": -0.01}, {"member": "1.0 Å from the electrode's outer plane at interface 1", "note": "The defect's forces on r²SCAN's structure reach 0.6 eV/Å in PBEsol, so a relaxation of its own would lower that energy.", "HSE06": -0.07, "LAK": -0.06, "r²SCAN": -0.06, "PBEsol": -0.06}, {"member": "4.0 Å from the electrode's outer plane at interface 1, in the amorphous HfO₂", "note": "In HSE06 and r²SCAN the bonding also changed over 5 Å from the defect (Hf136–O194 and Hf136–O142), which is particular to this model, and the bands' shifts include that dipole. The barrier's shift is this form's, and not the defect's in general. In r²SCAN another form, in which no atom has left its site, is 0.99 eV higher, and at this cell's density shifts it by −0.33 eV instead of +0.00.", "HSE06": -0.05, "LAK": 0.0, "r²SCAN": 0.0}, {"member": "2.3 Å from the electrode's outer plane at interface 2", "note": "The barrier's shift is this form's, and not the defect's in general. In r²SCAN another form is 0.07 eV higher, and at this cell's density shifts it by −0.02 eV instead of −0.24. The defect's forces on r²SCAN's structure reach 0.6 eV/Å in PBEsol, so a relaxation of its own would lower that energy.", "HSE06": -0.27, "LAK": -0.25, "r²SCAN": -0.24, "PBEsol": -0.21}], "agreement": {"margin": 0.02, "all methods": {"on_each_member's_sign": {"agree": 2, "disagree": 0, "too_close_to_tell": 2}, "on_each_pair's_order": {"agree": 4, "disagree": 0, "too_close_to_tell": 2}}, "LAK against HSE06": {"on_each_member's_sign": {"agree": 2, "disagree": 0, "too_close_to_tell": 2}, "on_each_pair's_order": {"agree": 4, "disagree": 0, "too_close_to_tell": 2}, "mean_difference": 0.02, "mean_absolute_difference_as_percent_of_the_mean_size": 19.5, "mean_absolute_difference_in_changes_between_members_as_percent_of_their_mean_size": 20.8}, "r²SCAN against HSE06": {"on_each_member's_sign": {"agree": 2, "disagree": 0, "too_close_to_tell": 2}, "on_each_pair's_order": {"agree": 4, "disagree": 0, "too_close_to_tell": 2}, "mean_difference": 0.0225, "mean_absolute_difference_as_percent_of_the_mean_size": 22.0, "mean_absolute_difference_in_changes_between_members_as_percent_of_their_mean_size": 22.1}, "PBEsol against HSE06": {"on_each_member's_sign": {"agree": 2, "disagree": 0, "too_close_to_tell": 1}, "on_each_pair's_order": {"agree": 3, "disagree": 0}, "mean_difference": 0.0267, "mean_absolute_difference_as_percent_of_the_mean_size": 22.2, "mean_absolute_difference_in_changes_between_members_as_percent_of_their_mean_size": 20.0}}}]}